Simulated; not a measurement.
{"series": "Al0.75Sc0.25N with n La on cation sites, in a cell of 48 formula units, as a film at -3% strain", "what_changes": "the number n", "about": "These values are gathered from the members' own records, and the series may have further members that aren't given here. A pair of members is compared in the methods that have both. The methods disagree on it if two put it in opposite orders, each by more than any stated margin, and it's otherwise too close to tell if one is within that margin. Signs are counted likewise. A percentage is null where the mean size is within the margin. Agreement between methods doesn't show that they're right.", "quantities": [{"quantity": "the wurtzite phase's gap, in eV", "methods_and_checks": ["DFT, from structures that the learned potential PET-MAD proposed. Each semilocal functional has its own relaxations, and any other method is a single point on those of r²SCAN+rVV10. A film is a bulk cell, strained from its own composition's stress-free wurtzite phase. The gap counts a defect's level. The nearest checks against measurements follow. The HSE06 gap, against AlScN, AlBN, AlYN and ZnMgO films: 12% off on 13 values (mark 10%); the changes are 39% off; 7 of 8 go the right way. This missed our marks."], "members": [{"member": "n = 0 (Al36Sc12N48)", "r²SCAN+rVV10": 4.05, "r²SCAN": 4.07, "PBEsol": 3.61, "LDA": 3.59, "HSE06": 4.96}, {"member": "n = 4 (Al32Sc12La4N48)", "r²SCAN+rVV10": 2.98, "r²SCAN": 3.02, "PBEsol": 2.6, "LDA": 2.54, "HSE06": 3.84}, {"member": "n = 8 (Al28Sc12La8N48)", "r²SCAN+rVV10": 2.52, "r²SCAN": 2.55, "PBEsol": 2.09, "LDA": 2.12, "HSE06": 3.3}], "agreement": {"margin": 0.03, "all methods": {"on_each_member's_sign": {"agree": 3, "disagree": 0}, "on_each_pair's_order": {"agree": 3, "disagree": 0}}, "r²SCAN against r²SCAN+rVV10": {"on_each_member's_sign": {"agree": 3, "disagree": 0}, "on_each_pair's_order": {"agree": 3, "disagree": 0}, "mean_difference": 0.03, "mean_absolute_difference_as_percent_of_the_mean_size": 0.9, "mean_absolute_difference_in_changes_between_members_as_percent_of_their_mean_size": 1.3}, "PBEsol against r²SCAN+rVV10": {"on_each_member's_sign": {"agree": 3, "disagree": 0}, "on_each_pair's_order": {"agree": 3, "disagree": 0}, "mean_difference": -0.417, "mean_absolute_difference_as_percent_of_the_mean_size": 13.1, "mean_absolute_difference_in_changes_between_members_as_percent_of_their_mean_size": 3.9}, "LDA against r²SCAN+rVV10": {"on_each_member's_sign": {"agree": 3, "disagree": 0}, "on_each_pair's_order": {"agree": 3, "disagree": 0}, "mean_difference": -0.433, "mean_absolute_difference_as_percent_of_the_mean_size": 13.6, "mean_absolute_difference_in_changes_between_members_as_percent_of_their_mean_size": 3.9}, "HSE06 against r²SCAN+rVV10": {"on_each_member's_sign": {"agree": 3, "disagree": 0}, "on_each_pair's_order": {"agree": 3, "disagree": 0}, "mean_difference": 0.85, "mean_absolute_difference_as_percent_of_the_mean_size": 26.7, "mean_absolute_difference_in_changes_between_members_as_percent_of_their_mean_size": 8.5}}}, {"quantity": "the barrier to uniform reversal by the layered hexagonal structure, in meV per formula unit", "methods_and_checks": ["DFT, from structures that the learned potential PET-MAD proposed. Each semilocal functional has its own relaxations, and any other method is a single point on those of r²SCAN+rVV10. A film is a bulk cell, strained from its own composition's stress-free wurtzite phase. A barrier is its top over the starting state, so it leaves out the larger climb from any lower structure on the way. Barriers have no measured values. The nearest checks against measurements follow, for r²SCAN+rVV10. The steepest slope of a uniform reversal's energy against its polarisation, in stress-free cells, against alloy films' coercive fields: 4.0 times as large on 9 values (mark 50%). This missed our marks. In clamped AlScN it's 6 times. Films switch by nuclei and moving walls. That slope's relative changes, against those of coercive fields: the changes are 39% off; 12 of 14 go the right way. This met our marks."], "members": [{"member": "n = 0 (Al36Sc12N48)", "r²SCAN+rVV10": 529.9, "r²SCAN": 534.4, "PBEsol": 482.7, "LDA": 488.7, "HSE06": 523.5}, {"member": "n = 4 (Al32Sc12La4N48)", "note": "Its own record lists a doubt. In LDA the band by the layered hexagonal structure settled on another way than in r²SCAN+rVV10, so its top (455.2 meV per formula unit) isn't counted as this route's barrier.", "r²SCAN+rVV10": 466.9, "r²SCAN": 459.7, "PBEsol": 442.6, "HSE06": 463.1}, {"member": "n = 8 (Al28Sc12La8N48)", "r²SCAN+rVV10": 413.2, "r²SCAN": 388.8, "PBEsol": 390.6, "LDA": 403.1, "HSE06": 405.9}], "agreement": {"margin": 2.0, "all methods": {"on_each_member's_sign": {"agree": 3, "disagree": 0}, "on_each_pair's_order": {"agree": 3, "disagree": 0}}, "r²SCAN against r²SCAN+rVV10": {"on_each_member's_sign": {"agree": 3, "disagree": 0}, "on_each_pair's_order": {"agree": 3, "disagree": 0}, "mean_difference": -9.03, "mean_absolute_difference_as_percent_of_the_mean_size": 2.6, "mean_absolute_difference_in_changes_between_members_as_percent_of_their_mean_size": 24.8}, "PBEsol against r²SCAN+rVV10": {"on_each_member's_sign": {"agree": 3, "disagree": 0}, "on_each_pair's_order": {"agree": 3, "disagree": 0}, "mean_difference": -31.4, "mean_absolute_difference_as_percent_of_the_mean_size": 6.7, "mean_absolute_difference_in_changes_between_members_as_percent_of_their_mean_size": 21.1}, "HSE06 against r²SCAN+rVV10": {"on_each_member's_sign": {"agree": 3, "disagree": 0}, "on_each_pair's_order": {"agree": 3, "disagree": 0}, "mean_difference": -5.83, "mean_absolute_difference_as_percent_of_the_mean_size": 1.2, "mean_absolute_difference_in_changes_between_members_as_percent_of_their_mean_size": 3.0}, "LDA against r²SCAN+rVV10": {"on_each_member's_sign": {"agree": 2, "disagree": 0}, "on_each_pair's_order": {"agree": 1, "disagree": 0}, "mean_difference": -25.6, "mean_absolute_difference_as_percent_of_the_mean_size": 5.4, "mean_absolute_difference_in_changes_between_members_as_percent_of_their_mean_size": 26.6}}}, {"quantity": "the barrier on the lowest free path found, in meV per formula unit", "methods_and_checks": ["DFT, from structures that the learned potential PET-MAD proposed. Each semilocal functional has its own relaxations, and any other method is a single point on those of r²SCAN+rVV10. A film is a bulk cell, strained from its own composition's stress-free wurtzite phase. A barrier is its top over the starting state, so it leaves out the larger climb from any lower structure on the way. On a free path the rows of atoms needn't reverse in step, so its barrier depends on the cell's size. The main method is r²SCAN+rVV10. The other methods have only the saddle that is highest in the main one. Barriers have no measured values. The nearest checks against measurements follow, for r²SCAN+rVV10. The steepest slope of a uniform reversal's energy against its polarisation, in stress-free cells, against alloy films' coercive fields: 4.0 times as large on 9 values (mark 50%). This missed our marks. In clamped AlScN it's 6 times. Films switch by nuclei and moving walls. That slope's relative changes, against those of coercive fields: the changes are 39% off; 12 of 14 go the right way. This met our marks."], "members": [{"member": "n = 0 (Al36Sc12N48)", "r²SCAN+rVV10": 86.6, "r²SCAN": 81.6, "PBEsol": 83.7, "LDA": 88.0, "HSE06": 80.4}, {"member": "n = 4 (Al32Sc12La4N48)", "r²SCAN+rVV10": 58.7, "r²SCAN": 54.5, "PBEsol": 57.2, "LDA": 60.2, "HSE06": 53.4}, {"member": "n = 8 (Al28Sc12La8N48)", "note": "Its own record lists a doubt. In PET-MAD the free path passes through a structure 34 meV per formula unit below both polar states. The barrier that is given counts from the start, and the climb out of that structure is larger. On the free path HSE06 has only a point at the r²SCAN+rVV10 top, and is much lower there. Its own top may lie elsewhere on that path and be higher. The free path's top lies at 0.49 eV a cell in PET-MAD and 0.86 in r²SCAN+rVV10, where an atom has moved 0.12 Å from the path. So the search is a poor guide here, and it wasn't tested that this saddle still joins the two states.", "r²SCAN+rVV10": 17.8, "r²SCAN": 13.8, "PBEsol": 18.0, "LDA": 19.8, "HSE06": 11.5}], "agreement": {"margin": 2.0, "all methods": {"on_each_member's_sign": {"agree": 3, "disagree": 0}, "on_each_pair's_order": {"agree": 3, "disagree": 0}}, "r²SCAN against r²SCAN+rVV10": {"on_each_member's_sign": {"agree": 3, "disagree": 0}, "on_each_pair's_order": {"agree": 3, "disagree": 0}, "mean_difference": -4.4, "mean_absolute_difference_as_percent_of_the_mean_size": 8.1, "mean_absolute_difference_in_changes_between_members_as_percent_of_their_mean_size": 1.5}, "PBEsol against r²SCAN+rVV10": {"on_each_member's_sign": {"agree": 3, "disagree": 0}, "on_each_pair's_order": {"agree": 3, "disagree": 0}, "mean_difference": -1.4, "mean_absolute_difference_as_percent_of_the_mean_size": 2.8, "mean_absolute_difference_in_changes_between_members_as_percent_of_their_mean_size": 4.5}, "LDA against r²SCAN+rVV10": {"on_each_member's_sign": {"agree": 3, "disagree": 0}, "on_each_pair's_order": {"agree": 3, "disagree": 0}, "mean_difference": 1.63, "mean_absolute_difference_as_percent_of_the_mean_size": 3.0, "mean_absolute_difference_in_changes_between_members_as_percent_of_their_mean_size": 0.9}, "HSE06 against r²SCAN+rVV10": {"on_each_member's_sign": {"agree": 3, "disagree": 0}, "on_each_pair's_order": {"agree": 3, "disagree": 0}, "mean_difference": -5.93, "mean_absolute_difference_as_percent_of_the_mean_size": 10.9, "mean_absolute_difference_in_changes_between_members_as_percent_of_their_mean_size": 1.5}}}, {"quantity": "the polarisation that reverses by the layered hexagonal structure, in μC/cm²", "methods_and_checks": ["DFT, from structures that the learned potential PET-MAD proposed. Each semilocal functional has its own relaxations, and any other method is a single point on those of r²SCAN+rVV10. A film is a bulk cell, strained from its own composition's stress-free wurtzite phase. The nearest checks against measurements follow, for r²SCAN+rVV10. The polarisation, against the remanent one of AlScN, AlBN, AlYN, AlGdN, GaScN and ZnMgO films: 7% off on 15 values (mark 10%); the changes are 37% off; 6 of 6 go the right way. This met our marks."], "members": [{"member": "n = 0 (Al36Sc12N48)", "r²SCAN+rVV10": 134.4, "r²SCAN": 134.2, "PBEsol": 133.7, "LDA": 135.6}, {"member": "n = 4 (Al32Sc12La4N48)", "r²SCAN+rVV10": 127.1, "r²SCAN": 126.9, "PBEsol": 126.3, "LDA": 128.1}, {"member": "n = 8 (Al28Sc12La8N48)", "r²SCAN+rVV10": 120.2, "r²SCAN": 119.7, "PBEsol": 119.3, "LDA": 121.2}], "agreement": {"margin": 0.3, "all methods": {"on_each_member's_sign": {"agree": 3, "disagree": 0}, "on_each_pair's_order": {"agree": 3, "disagree": 0}}, "r²SCAN against r²SCAN+rVV10": {"on_each_member's_sign": {"agree": 3, "disagree": 0}, "on_each_pair's_order": {"agree": 3, "disagree": 0}, "mean_difference": -0.3, "mean_absolute_difference_as_percent_of_the_mean_size": 0.2, "mean_absolute_difference_in_changes_between_members_as_percent_of_their_mean_size": 2.1}, "PBEsol against r²SCAN+rVV10": {"on_each_member's_sign": {"agree": 3, "disagree": 0}, "on_each_pair's_order": {"agree": 3, "disagree": 0}, "mean_difference": -0.8, "mean_absolute_difference_as_percent_of_the_mean_size": 0.6, "mean_absolute_difference_in_changes_between_members_as_percent_of_their_mean_size": 1.4}, "LDA against r²SCAN+rVV10": {"on_each_member's_sign": {"agree": 3, "disagree": 0}, "on_each_pair's_order": {"agree": 3, "disagree": 0}, "mean_difference": 1.07, "mean_absolute_difference_as_percent_of_the_mean_size": 0.8, "mean_absolute_difference_in_changes_between_members_as_percent_of_their_mean_size": 1.4}}}]}